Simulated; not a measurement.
{"material": "amorphous In₄₁Si₂₄Ga₂₂Sn₁₃ oxide", "nominal_atomic_percent": {"Ga": 8.19, "In": 15.27, "O": 62.76, "Si": 8.94, "Sn": 4.84}, "how_its_cells_were_made": "The learned potential PET-MAD-S 1.6 cooled 6 melts of about 102 atoms (starting temperature 3500 to 4300 K) at 77 to 95 K/ps, with its pressure corrected to DFT's, to 45% of their starting temperature, and then to 300 K in a few ps. VASP, in r²SCAN+rVV10 without spin, then relaxed each glass's atoms and volume at 0 K. Springs kept the hot anions from pairing. So fast a quench leaves more disorder than a real glass has, and the composition may really crystallise or unmix.", "cell": "Number 2 of 6. One cell's values scatter about the glass's.", "atoms_in_the_cell": {"Ga": 9, "In": 15, "O": 64, "Si": 9, "Sn": 5}, "structure": {"method": "A learned potential's quench, last relaxed in r²SCAN+rVV10 by our DFT code.", "cubic_cell_side_angstrom": 10.99, "positions_angstrom": {"Ga": [[4.34, 9.44, 7.58], [6.1, 9.26, 1.41], [9.48, 2.54, 2.0], [10.41, 5.47, 1.67], [1.03, 2.1, 5.51], [1.21, 10.1, 6.69], [2.55, 1.21, 8.06], [4.54, 7.32, 2.76], [0.81, 10.15, 3.71]], "In": [[10.41, 6.97, 6.28], [3.78, 0.06, 2.15], [5.48, 10.34, 4.85], [4.35, 2.41, 5.33], [5.38, 4.18, 2.6], [6.8, 7.29, 6.42], [10.89, 6.87, 9.97], [5.68, 1.83, 8.17], [8.99, 3.85, 9.78], [7.94, 6.99, 3.37], [3.66, 3.12, 10.78], [9.75, 4.0, 4.79], [2.15, 4.95, 3.88], [10.26, 0.19, 9.46], [9.05, 10.0, 5.21]], "O": [[5.57, 1.07, 6.26], [9.59, 7.04, 2.12], [3.02, 7.36, 1.67], [5.05, 9.1, 3.02], [2.81, 3.98, 9.14], [1.23, 8.69, 9.12], [2.34, 8.21, 6.48], [1.51, 10.93, 2.21], [6.48, 2.65, 3.69], [8.13, 3.06, 6.55], [3.88, 1.5, 9.3], [7.38, 0.13, 4.44], [0.45, 6.36, 8.0], [6.94, 0.91, 9.85], [8.19, 9.82, 8.8], [4.03, 0.64, 4.07], [4.73, 3.55, 7.29], [1.12, 0.23, 10.69], [0.35, 8.35, 0.69], [9.5, 2.04, 8.75], [6.76, 7.53, 8.66], [4.95, 5.43, 9.36], [1.07, 6.5, 4.94], [9.5, 4.27, 2.66], [0.06, 2.12, 1.25], [2.03, 6.45, 10.43], [6.95, 3.47, 8.76], [5.78, 0.15, 1.47], [3.49, 6.74, 4.29], [0.77, 0.44, 8.01], [10.28, 5.11, 10.86], [10.07, 9.79, 3.27], [7.72, 8.79, 2.09], [6.02, 6.09, 3.21], [5.58, 7.36, 0.96], [9.17, 2.11, 4.1], [9.12, 5.93, 5.0], [1.26, 5.44, 1.93], [3.63, 4.86, 1.12], [5.23, 8.71, 6.16], [3.34, 5.78, 7.27], [5.5, 3.01, 0.85], [5.66, 10.47, 8.3], [3.64, 9.83, 0.46], [9.11, 0.47, 6.71], [0.81, 3.45, 4.27], [9.34, 10.59, 0.19], [3.85, 3.81, 3.93], [8.81, 7.78, 7.35], [9.04, 7.75, 10.16], [8.82, 5.08, 8.14], [2.99, 10.57, 7.2], [10.79, 9.06, 6.02], [6.65, 5.3, 6.56], [8.14, 1.17, 2.2], [7.7, 8.38, 4.92], [0.88, 0.3, 5.16], [8.37, 2.95, 0.49], [3.92, 8.18, 8.93], [2.08, 8.93, 4.0], [2.53, 2.25, 6.5], [10.59, 2.79, 6.45], [6.32, 9.26, 10.52], [2.74, 1.82, 1.14]], "Si": [[9.32, 2.0, 7.09], [7.53, 4.33, 7.48], [3.99, 4.65, 8.23], [6.77, 10.34, 9.43], [7.67, 1.56, 3.75], [1.28, 1.12, 1.08], [8.28, 8.16, 8.81], [2.5, 6.02, 0.97], [2.27, 7.64, 4.93]], "Sn": [[9.56, 9.02, 1.4], [5.34, 7.26, 10.04], [2.28, 7.12, 8.23], [1.91, 9.28, 10.91], [6.87, 1.61, 0.72]]}}, "density": {"method": "The volume that VASP's r²SCAN+rVV10 gave after the learned potential's quench.", "known_error": "It was 4% from the measured density (root mean square) in 45 oxide glasses and dense films.", "g_per_cm3": 5.28}, "thermal_conductivity": {"method": "Calculated by the harmonic theory of Allen and Feldman, in r²SCAN+rVV10 without spin, by our plane-wave PAW DFT code. That relaxed the cell's atoms again at its volume, to 0.003 eV/Å, and found its force constants by perturbation theory, at 500 eV and Γ. They were interpolated to 4×4×4 wavevectors, with the long-ranged forces of the Born charges. A mode's diffusivity sums its couplings to the others by the heat flux, and we gave that sum's delta function a Gaussian's standard deviation of 1.1 meV, which is four spacings of the lower half of the modes. The modes have Bose–Einstein statistics, and the structure is frozen at every temperature. Anharmonicity, the long free paths of sound waves, any electrons' heat and a film's interfaces are left out.", "known_error": "It usually reads low, and it failed its check on films. For about 55 bulk oxide glasses at room temperature, it gave a median 0.8 of the measured value, and 0.65 to 1.1 for eight in ten. About a quarter of those were measured as diffusivities, which we multiplied by our own heat capacities. For 19 oxide and nitride films the median was 0.8 too, but that range was 0.5 to 1.6, and it predicted the changes between one laboratory's films no better than assuming none. In–Zn and In–Ga–Zn oxides read 0.45 to 0.75, and no oxide of Hf or Zr could be checked. Other temperatures are nearly unchecked, and the cold values can be much lower still, as Si₃N₄'s was at 100 K.", "at_300_k_w_per_m_k": 0.636, "along_x_y_and_z_at_300_k_w_per_m_k": [0.642, 0.631, 0.634], "by_temperature_w_per_m_k": {"100 K": 0.385, "150 K": 0.49, "200 K": 0.558, "250 K": 0.603, "300 K": 0.636, "400 K": 0.676, "500 K": 0.699, "600 K": 0.713}}, "dielectric_response": {"method": "Perturbation theory in r²SCAN+rVV10 by our DFT code, on a shifted 2×2×2 mesh, with the ions' part from the harmonic modes at Γ. One soft mode can dominate that part in a cell.", "known_error": "These weren't themselves checked against measurements. In 356 oxide cells both constants were a median 2% above those of a method in VASP, whose static constant erred by about 25% against measured oxides. That one was 1.6 to 1.8 times too high for five of nine films with much La or Zr, and only 0.4 to 0.6 of the four highest measured constants, those of Nb₂O₅, SrTa₂O₆, LaLuO₃ and a bismuth borate.", "electronic_dielectric_constant": 3.56, "static_dielectric_constant": 11.0, "mean_born_charges_e": {"Ga": 2.95, "In": 3.25, "O": -1.93, "Si": 3.2, "Sn": 3.84}}, "run_times": ["r²SCAN+rVV10 relaxation, perturbation theory with a field and Allen–Feldman sums in our DFT code (102 atoms): 528 s on 16 vCPUs (AMD EPYC)."]}